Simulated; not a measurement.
{"formula": "Pb4(BO3)2(SO4)", "space_group": "P2_1/c", "property": "the band gap in LAK, TASK, mTASK or HLE17, semilocal stand-ins for a hybrid", "method": {"name": "a meta-GGA made for gaps, starting from the crystal as relaxed in r²SCAN", "program": "VASP 6.6.1", "settings": {"functional": "LAK"}, "run_in": "LAK", "in_general": "Each meta-GGA is self-consistent on the ground state's structure and magnetic order, without spin–orbit coupling. Against measured gaps, our mean signed errors for s–p semiconductors and for insulators over 4.5 eV were: TASK +0.1 and −0.5 eV, mTASK +0.4 and +0.5, LAK −0.2 and −2.4, HLE17 −0.3 and −1.7, and r²SCAN −0.6 and −2.5. All were low for oxides with empty d shells, and TASK averaged −0.7 in oxides and fluorides. VASP gives the levels, and our own scripts find the band edges. Any check in GPAW calls Libxc through a wrapper of our own for LAK and HLE17, and makes some of its PAW files afresh."}, "structure": {"cell": {"a": 6.983, "b": 15.913, "c": 9.572, "beta": 109.64}, "sites": [["Pb", "4e", 0.0023, 0.1816, 0.4241], ["Pb", "4e", 0.138, 0.062, 0.7944], ["Pb", "4e", 0.35, 0.0682, 0.2014], ["Pb", "4e", 0.4535, 0.6718, 0.9118], ["B", "4e", 0.2044, 0.2447, 0.2267], ["B", "4e", 0.267, 0.5025, 1.0003], ["S", "4e", 0.289, 0.6326, 0.5109], ["O", "4e", 0.0594, 0.2015, 0.7439], ["O", "4e", 0.0925, 0.5961, 0.5051], ["O", "4e", 0.1819, 0.5095, 0.8475], ["O", "4e", 0.2316, 0.0676, 0.5736], ["O", "4e", 0.257, 0.2445, 0.1014], ["O", "4e", 0.2835, 0.1828, 0.3337], ["O", "4e", 0.2983, 0.7236, 0.5514], ["O", "4e", 0.3173, 0.624, 0.3649], ["O", "4e", 0.3904, 0.5667, 0.0764], ["O", "4e", 0.4569, 0.5898, 0.6287]], "relaxed_in": "r²SCAN", "starting_structure": "a measured one from the Crystallography Open Database"}, "values": {"band_gap_in_LAK_in_eV": 3.6, "excess_of_the_least_direct_gap_over_the_band_gap_in_LAK_in_eV": 0.13}, "notes_on_the_results": {"notes": ["Band gap in LAK, by VASP, on the structure that r²SCAN gave: 3.60 eV, indirect, from the zone-boundary point k = (0, 0.5, 0.5) to Γ. The least direct gap is 3.73 eV, at Γ. Here k is in the reciprocal axes of the conventional cell.", "Band gap in r²SCAN itself, by our DFT code in the ground state: 3.49 eV, indirect, from the zone-boundary point k = (0, 0.5, 0.5) to Γ."]}, "run_times": {"this_calculation": ["VASP, LAK ground state and band-edge search (68 atoms, 12 k-points): 3.0 h on 16 vCPUs (AMD EPYC)."]}}